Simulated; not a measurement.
{"formula": "Sc2Fe3Si5", "space_group": "P4/mnc", "property": "surface energy and work function", "of": {"face": "(1 0 0)", "terminations": ["Fe, with 3 Si at 0.56 Å beneath it as cut", "Fe, with Sc at 0.75 Å beneath it as cut"]}, "method": {"name": "r²SCAN on a slab", "program": "dft"}, "notes": ["The cut isn't flat, but goes round some atoms.", "The cut breaks 18.9 Fe–Si (2.27 to 2.53 Å), 15.1 Sc–Si (2.64 to 2.94 Å), 3.8 Fe–Fe (2.70 Å), 3.8 Sc–Fe (3.04 Å), 3.8 Sc–Sc (3.52 Å) and 3.8 Si–Si (2.44 Å) bonds per nm², for the two new faces together.", "The slab's two sides differ, so its energy and stress are their means, and any pair of numbers is in the order of the terminations.", "The slab is bare and stoichiometric. A learned potential (PET-OMat) chose its cut and starting positions, from which r²SCAN relaxed it, with its middle held."], "caution": "Some of these results are doubtful; see the notes after them.", "values": {"mean_surface_energy_J_per_m2": null, "work_function_eV": null}, "structure": {"cell": {"a": 10.092, "c": 5.244}, "sites": [["Sc", "8h", 0.069, 0.2367, 0], ["Fe", "4d", 0, 0.5, 0.25], ["Fe", "8h", 0.3564, 0.623, 0], ["Si", "4e", 0, 0, 0.2492], ["Si", "8g", 0.1775, 0.6775, 0.25], ["Si", "8h", 0.1812, 0.4732, 0]], "relaxed_in": "r²SCAN", "starting_structure": "a calculated one from the Materials Project", "slab": {"atoms": 80, "thickness_A": 20.2, "surface_cell": {"a": 5.24, "b": 10.09, "gamma": 90.0}}}, "ground_state": {"method": "r²SCAN", "program": "dft", "energy_above_hull_meV_per_atom": 0, "magnetic_order": "antiferromagnetic", "kind_of_order_is_decided_in_this_method": false}, "notes_on_the_results": {"notes": ["The slab, or the cell that it's set against, may not have kept the crystal's state of spins and orbitals. So its figures are unreliable, and none is given as a value.", "The remaining notes are on the crystal's structure and ground state.", "The magnetic order is undecided, since the lowest states are too close to rank with confidence. DFT often gives a metal weak moments that the real one lacks, so this one's may not be real."], "on_the_method": {"known_error": "None applies, since it gives no value."}}, "run_times": {"this_property": ["The learned potential PET-OMat, first guess at the structure, which DFT may not use (40 atoms): 10 s on 4 vCPUs (AMD EPYC).", "The learned potential PET-OMat, screening and relaxations of candidate slabs, 4 runs: from 49 s (at most 96 atoms, 1 face) to 2.2 min (at most 155 atoms, 5 faces) on 16 vCPUs (Intel Xeon), summing to 5.0 min.", "r²SCAN relaxation in a fixed cell, 5 runs (spin-polarised, cell with vacuum): from 8.3 min (80 atoms, 21 k-points, 7 steps) to 24 min (80 atoms, 28 k-points, 8 steps) on 16 vCPUs (Intel Xeon), summing to 85 min.", "r²SCAN single point, 8 runs (spin-polarised): from 2.6 min (40 atoms, 420 k-points) to 34 min (80 atoms, 66 k-points, cell with vacuum) on 16 vCPUs, summing to 72 min.", "Together these used 43 vCPU-hours.", "These runs were for 5 cuts of its faces together."]}}